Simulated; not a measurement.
{"formula": "Sr2Fe2OSe2F2", "space_group": "I4/mmm", "property": "magnetic ground state among collinear orders", "method": {"name": "r²SCAN", "program": "dft", "known_error": "On insulators without a U in our tests, it told rightly whether a magnet has a net moment or is an antiferromagnet in 124 of 135, missed measured ordered moments by 0.4 μB on average, and gave an order to 9 of 22 that really have none. Its competing phases and elements may have used one too. Put on one zero, their energies agreed within 0.13 meV per atom in nine of ten, but about one magnetic run in fifty ended in another state."}, "notes": ["The moments are spins alone, and a site's is that within a sphere whose radius is about 0.4 of its atom's shortest bond.", "r²SCAN puts the magnetic metals Cr, Fe and Co too low in energy beside many of their compounds, so this crystal's energy above the hull may be too high."], "caution": "Some of these results are doubtful; see the notes after them.", "structure": {"cell": {"a": 4.069, "c": 18.755}, "sites": [["Sr", "4e", 0, 0, 0.1746], ["Fe", "4c", 0, 0.5, 0], ["O", "2a", 0, 0, 0], ["Se", "4e", 0, 0, 0.4042], ["F", "4d", 0, 0.5, 0.25]], "relaxed_in": "r²SCAN", "starting_structure": "a calculated one from the Materials Project"}, "values": {"magnetic_order": "antiferromagnetic", "kind_of_order_is_decided_in_this_method": true, "net_moment_μB_per_formula_unit": 0.0, "site_moments_μB": {"Fe": [3.22, -3.22], "Se": [0.13, -0.13, 0.0]}, "list_of_orders": [{"order": "the ground state's order (spins opposed in half of the Fe–Fe pairs at 2.88 Å, half at 4.07 Å and half at 9.38 Å)", "energy_meV_per_magnetic_atom": -52}, {"order": "spins opposed in half of the Fe–Fe pairs at 2.88 Å, all at 4.07 Å and all at 9.38 Å", "energy_meV_per_magnetic_atom": -30}, {"order": "spins opposed in half of the Fe–Fe pairs at 2.88 Å, all at 4.07 Å and none at 9.38 Å", "energy_meV_per_magnetic_atom": -30}, {"order": "spins opposed in all of the Fe–Fe pairs at 2.88 Å, none at 4.07 Å and none at 9.38 Å", "energy_meV_per_magnetic_atom": -6.0}, {"order": "parallel spins", "energy_meV_per_magnetic_atom": 0}]}, "ground_state": {"method": "r²SCAN", "program": "dft", "energy_above_hull_meV_per_atom": 26}, "notes_on_the_results": {"notes": ["By their coarse meshes of k-points, the list's energies can be several meV off.", "Spins are opposed in half of the Fe–Fe pairs at 2.88 Å and in half at 4.07 Å. The pairs that O bridges at over 140° are Fe–O–Fe at 4.07 Å (180°), all opposed.", "This is the lowest state found from nine collinear starts. The list's distances and energies, per Fe, are from rougher runs with fewer k-points, on the structure relaxed from parallel spins. With the full k-points, and relaxed only where that promised a gain, this state lies 53 meV per Fe below parallel spins. Relaxing this order promised next to no gain, so its structure is the one to which the parallel start relaxed. The list leaves out further states, from −12.4 up. In the list, the state at 0 is a metal.", "Without a U, the gap in r²SCAN of a compound with moments on an open d shell can be several times too narrow."]}}